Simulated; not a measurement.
{"formula": "K2Fe(SO4)F3", "space_group": "Pbcn", "property": "surface energy and band edges", "of": {"face": "(0 1 0)", "termination": "2 O, with S at 0.79 Å, 2 O at 1.69 Å, 2 K at 1.99 Å, F at 2.57 Å and 2 F at 2.94 Å beneath it as cut"}, "method": {"name": "r²SCAN+U (U = 2.5 eV on Fe) on a slab, with HSE06 for the band edges that are marked so", "program": "dft", "known_error": "Magnets with a gap are untested, and on ten faces of other crystals ionisation energies were on average 0.8 eV too low in r²SCAN and 0.4 eV off in HSE06, and up to 1.7 and 1.1 too low. No slab in those tests had a U."}, "notes": ["The slab was started in the crystal's magnetic order, and no other was tried at the face.", "The band edges are the crystal's own, and leave out the face's states in the gap.", "The moments are sizes, for each element's outermost atoms, however deep those lie. Each is within a sphere whose radius is about 0.4 of its atom's shortest bond, so a change in that bond at the face changes the value by that alone.", "The cut isn't flat, but goes round some atoms.", "The cut breaks 15.3 K–O (2.69 to 3.50 Å) and 10.2 K–F (2.75 to 2.91 Å) bonds per nm², for the two new faces together.", "With a U, the d or f electrons at a face may have several states, and no other was sought.", "The slab is bare and stoichiometric. A learned potential (PET-OMat) chose its cut and starting positions, from which r²SCAN+U relaxed it, with its middle held. A reconstruction may have been missed.", "The remaining notes are on the crystal's structure and ground state.", "In our tests on oxides, the gap in r²SCAN with a U missed measured ones by 0.5 eV on average, and was about as often too wide as too narrow.", "r²SCAN+U can choose the wrong magnetic order, or give one to a crystal that really has none."], "values": {"surface_energy_J_per_m2": 0.41, "ionisation_energy_eV": 7.93, "electron_affinity_eV": 5.02, "ionisation_energy_hse06_eV": 8.85, "electron_affinity_hse06_eV": 4.76, "gap_at_face_eV": 2.12, "filled_surface_states_above_valence_top_eV": 0.67, "empty_surface_states_below_conduction_bottom_eV": 0.12, "tensile_surface_stress_averaged_over_directions_N_per_m": -0.3, "outer_atoms_move_out_from_slab_middle_A": {"O": -0.04}, "moment_within_spheres_of_topmost_atoms_μB": {"Fe": 4.01}, "their_moment_within_spheres_in_the_crystal_μB": {"Fe": 4.01}}, "structure": {"cell": {"a": 10.955, "b": 8.412, "c": 7.167}, "sites": [["K", "8d", 0.1967, 0.3284, 0.1877], ["Fe", "4a", 0, 0, 0], ["S", "4c", 0, 0.6854, 0.25], ["O", "8d", 0.0582, 0.2081, 0.6054], ["O", "8d", 0.0967, 0.4086, 0.8352], ["F", "4c", 0, 0.1027, 0.25], ["F", "8d", 0.1661, 0.0596, 0.9751]], "relaxed_in": "r²SCAN+U (U = 2.5 eV on Fe)", "starting_structure": "a calculated one from the Materials Cloud three-dimensional crystals database, as copied in the data set Massive Atomic Diversity", "slab": {"atoms": 132, "thickness_A": 25.2, "surface_cell": {"a": 7.17, "b": 10.96, "gamma": 90.0}}}, "ground_state": {"method": "r²SCAN+U", "program": "dft", "energy_above_hull_meV_per_atom": 0, "magnetic_order": "antiferromagnetic"}, "run_times": {"this_property": ["The learned potential PET-OMat, first guess at the structure, which DFT may not use (44 atoms): 11 s on 4 vCPUs (Intel Xeon).", "The learned potential PET-OMat, screening and relaxations of candidate slabs, 4 runs: from 2.7 min (at most 96 atoms, 1 face) to 18 min (at most 200 atoms, 6 faces) on 16 vCPUs (AMD EPYC), summing to 33 min.", "r²SCAN+U relaxation in a fixed cell, 6 runs (6 k-points, spin-polarised, cell with vacuum): from 67 s (44 atoms, 6 steps) to 7.2 min (132 atoms, 8 steps) on 16 vCPUs (Intel Xeon), summing to 21 min.", "r²SCAN+U single point, 12 runs (spin-polarised): from 22 s (44 atoms, 3×3×3 k-mesh) to 5.0 min (132 atoms, 6 k-points, cell with vacuum) on 16 vCPUs (Intel Xeon), summing to 17 min.", "r²SCAN+U single point with band energies, 4 runs (spin-polarised): from 27 s (44 atoms, 12 k-points, bands at 1 k-point) to 6.6 min (132 atoms, 6 k-points, bands at 14 k-points, cell with vacuum) on 16 vCPUs (Intel Xeon), summing to 16 min.", "HSE06 single point with band energies (44 atoms, 12 k-points, bands at 6 k-points, spin-polarised): 75 s on 32 vCPUs (Intel Xeon).", "HSE06 single point, 3 runs (spin-polarised, cell with vacuum): from 2.7 min (44 atoms, 4 k-points) to 8.3 min (88 atoms, 4 k-points) on 16 vCPUs (Intel Xeon), summing to 17 min.", "Together these used 29 vCPU-hours.", "These runs were for 3 cuts of its faces together."]}}